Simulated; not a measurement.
{"material": "amorphous B₃₂H₂₈N₂₅C₁₅ at 1.753 g/cm³", "family": "covalent amorphous films", "design": {"base": "B", "second": "N", "second_percent": 25, "third": "H", "third_percent": 28, "fourth": "C", "fourth_percent": 15, "packing": 62}, "nominal_atomic_percent": {"B": 32.0, "C": 15.0, "H": 28.0, "N": 25.0}, "method": "One cell of this glass, which learned potentials quenched from the melt and DFT then relaxed. One cell's values scatter about the glass's. Springs hindered gas molecules from forming while it was hot, and where there is Si they also hinder any O from bonding to C or H. The density is an input. So fast a quench leaves far more dangling bonds than a real film has, and the composition may really crystallise or unmix. VASP then calculated the cells in r²SCAN+rVV10 at one k-point, without spin. A cell counts as relaxed if no force is over 0.15 eV/Å. A learned potential proposes how the ions follow a strain or a field, and directions in which it slides are pinned. That can leave one cell's modulus a fifth too high. The moduli are Voigt's averages, an upper bound. Neighbours are counted within 0.4 Å of the sum of their covalent radii but not across four-membered rings, and their means are over the atoms other than hydrogen. The mean bond length averages each kind of bond's median, and leaves out bonds to hydrogen. The formation energy is from the elements' crystals and molecules, whose runs had their own cutoff and k-meshes, with no correction. The electrons' responses are plain r²SCAN's. The spectrum is of independent electrons on a finer mesh, with the empty bands raised by HSE06's shift. The index is at 633 nm, from ε∞ in a finite field, with that spectrum's dispersion. A defect's absorption can pull a cell's index below √ε∞.", "check_against_measurements": {"summary": "Against measurements on deposited films, at their measured densities, this method's mean error, and its root-mean-square error in a change, were: Young's modulus 15% high and 31% (9 cases, and 4 with no value); index 31% high and 76% (10 cases, and 7 with no value); dielectric constant κ 4% low and 23% (13 cases, and 1 with no value). Over amorphous materials of all sorts, they were 1% high and 2% for 50 bond lengths, and 1% high and 13% for 53 coordination numbers. The index did no better than predicting no change. No formation energy or thermal conductivity was compared.", "properties": {"Young's modulus": {"bar": "missed, with an error in a change of 31%, against a bar of 22% and 143% for predicting no change", "least_change_taken_as_resolved": "37%"}, "dielectric constant κ": {"bar": "missed, with an error in a change of 23%, against a bar of 15% and 40% for predicting no change", "least_change_taken_as_resolved": "27%"}, "mean bond length": {"bar": "missed, with an error in a change of 2.7% among films, against a bar of 2% and 22% for predicting no change", "least_change_taken_as_resolved": "4%"}, "mean coordination number": {"bar": "missed, with an error in a change of 13% (15% among films), against a bar of 10% and 69% for predicting no change", "least_change_taken_as_resolved": "17%"}}, "failed": {"refractive index": "an error in a change of 76%, against a bar of 3.5% and 18% for predicting no change"}}, "atoms_in_the_cell": {"B": 40, "C": 18, "H": 35, "N": 31}, "density_g_per_cm3": 1.753, "youngs_modulus_gpa": 106.891, "mean_coordination": 3.157, "mean_bond_length_angstrom": 1.492, "formation_energy_ev_per_atom": -0.517, "pressure_gpa": 0.748, "bulk_modulus_gpa": 82.34, "shear_modulus_gpa": 41.636, "failures": [], "structure_from_the_learned_potential": {"cubic_cell_side_angstrom": 10.193, "positions_angstrom": {"B": [[1.812, 1.568, 9.087], [2.211, 4.021, 5.883], [5.725, 1.552, 2.094], [1.833, 2.679, 1.07], [6.036, 7.956, 9.545], [1.161, 2.098, 5.076], [7.907, 6.881, 5.249], [10.072, 7.187, 1.168], [4.975, 8.537, 1.72], [4.07, 5.542, 4.793], [1.292, 0.449, 6.98], [3.364, 7.833, 3.483], [10.025, 6.206, 8.515], [2.689, 7.882, 0.971], [1.932, 5.238, 1.33], [1.75, 3.665, 3.299], [1.487, 4.132, 9.284], [2.16, 9.224, 8.944], [1.912, 0.109, 0.901], [1.123, 8.903, 2.912], [1.15, 1.204, 2.924], [2.158, 6.307, 9.416], [1.699, 2.989, 7.119], [8.454, 4.053, 5.455], [10.159, 0.047, 5.032], [9.006, 9.541, 0.924], [6.42, 7.868, 7.074], [2.634, 7.944, 7.983], [7.866, 9.406, 5.93], [7.019, 9.644, 2.431], [8.242, 1.547, 2.062], [6.761, 9.976, 8.134], [1.819, 8.737, 5.553], [5.0, 3.247, 3.931], [8.789, 7.942, 2.843], [6.766, 2.081, 9.298], [5.609, 0.074, 0.097], [4.685, 6.717, 8.29], [8.719, 5.387, 7.59], [4.123, 7.491, 5.978]], "C": [[8.162, 3.181, 4.137], [7.954, 6.9, 3.682], [9.306, 5.794, 1.049], [9.695, 8.269, 0.076], [5.876, 6.398, 9.274], [0.156, 7.711, 2.64], [8.847, 3.261, 6.801], [4.323, 7.123, 4.499], [9.749, 7.781, 8.983], [6.782, 3.27, 8.258], [8.2, 3.921, 8.059], [2.656, 7.836, 6.475], [2.181, 8.727, 4.028], [8.671, 2.838, 2.914], [8.497, 5.59, 5.976], [4.802, 2.223, 5.12], [5.532, 3.979, 8.946], [5.689, 5.085, 10.024]], "H": [[8.341, 0.404, 4.264], [9.522, 3.405, 2.563], [4.15, 1.476, 0.74], [9.426, 5.233, 0.13], [4.896, 4.371, 8.144], [2.032, 5.742, 3.376], [3.317, 5.45, 6.756], [8.869, 2.174, 6.839], [5.38, 9.144, 3.676], [8.779, 3.645, 8.949], [4.922, 3.166, 9.378], [9.5, 5.117, 1.873], [6.417, 3.0, 7.266], [6.523, 4.858, 0.5], [3.902, 1.628, 4.949], [7.069, 2.47, 0.201], [0.421, 6.895, 3.307], [7.53, 1.134, 6.708], [4.691, 2.686, 6.097], [5.01, 3.46, 1.897], [8.241, 6.04, 1.085], [9.921, 3.521, 6.816], [6.746, 6.197, 8.629], [9.544, 5.797, 5.612], [2.778, 9.67, 4.023], [8.303, 5.916, 3.367], [6.928, 6.991, 3.326], [5.611, 1.493, 5.188], [9.701, 1.309, 0.498], [2.131, 6.892, 6.227], [7.337, 2.518, 4.434], [4.775, 5.107, 0.439], [5.269, 5.148, 3.221], [9.4, 8.424, 8.173], [5.348, 7.099, 4.148]], "N": [[2.034, 6.577, 0.653], [5.29, 2.809, 2.619], [9.003, 0.81, 1.029], [1.295, 10.189, 2.164], [1.664, 3.398, 4.689], [0.59, 1.121, 4.225], [3.199, 5.02, 5.848], [7.401, 8.044, 6.013], [1.657, 2.919, 8.533], [0.799, 9.615, 6.072], [5.125, 7.189, 6.984], [6.994, 0.875, 2.452], [1.342, 1.776, 6.449], [1.809, 4.033, 0.494], [3.28, 6.766, 8.633], [8.792, 9.952, 4.905], [5.515, 8.846, 0.356], [1.95, 4.976, 2.726], [3.681, 7.953, 2.034], [7.355, 0.158, 6.885], [4.969, 0.975, 1.056], [8.206, 8.951, 2.006], [1.965, 1.46, 0.299], [4.836, 4.677, 4.005], [1.759, 0.32, 8.338], [1.633, 2.503, 2.455], [6.328, 0.693, 9.178], [5.814, 8.934, 2.79], [2.366, 9.12, 0.186], [6.573, 8.577, 8.34], [1.085, 5.487, 8.797]]}}, "structure_relaxed_by_dft": {"cubic_cell_side_angstrom": 10.193, "positions_angstrom": {"B": [[1.781, 1.532, 9.062], [2.148, 4.005, 5.862], [5.706, 1.563, 2.103], [1.873, 2.65, 1.037], [6.046, 7.969, 9.56], [1.141, 2.067, 5.044], [7.98, 6.911, 5.292], [9.917, 7.232, 1.167], [5.012, 8.529, 1.747], [4.042, 5.53, 4.83], [1.26, 0.409, 6.955], [3.39, 7.791, 3.461], [10.047, 6.206, 8.535], [2.757, 7.848, 0.939], [2.021, 5.208, 1.307], [1.756, 3.643, 3.271], [1.487, 4.102, 9.274], [2.085, 9.18, 8.938], [1.95, 0.078, 0.872], [1.154, 8.886, 2.855], [1.166, 1.179, 2.887], [2.204, 6.272, 9.404], [1.641, 2.954, 7.102], [8.44, 4.075, 5.492], [10.156, 0.027, 4.981], [9.013, 9.602, 0.921], [6.474, 7.869, 7.106], [2.63, 7.937, 7.928], [7.865, 9.435, 5.936], [7.033, 9.676, 2.432], [8.236, 1.598, 2.09], [6.749, 9.996, 8.143], [1.854, 8.747, 5.503], [4.95, 3.2, 3.971], [8.809, 7.989, 2.847], [6.722, 2.108, 9.295], [5.62, 0.09, 0.119], [4.677, 6.732, 8.247], [8.759, 5.398, 7.614], [4.201, 7.521, 5.941]], "C": [[8.125, 3.228, 4.173], [8.041, 6.945, 3.735], [9.253, 5.81, 1.028], [9.656, 8.311, 0.055], [5.853, 6.408, 9.273], [0.168, 7.716, 2.602], [8.8, 3.277, 6.827], [4.341, 7.078, 4.474], [9.798, 7.794, 8.973], [6.739, 3.315, 8.269], [8.168, 3.967, 8.096], [2.785, 7.963, 6.426], [2.184, 8.66, 3.978], [8.657, 2.888, 2.958], [8.542, 5.608, 6.019], [4.707, 2.119, 5.093], [5.486, 3.983, 8.997], [5.647, 5.114, 10.043]], "H": [[8.303, 0.476, 4.313], [9.551, 3.428, 2.654], [4.115, 1.458, 0.759], [9.228, 5.375, 0.028], [4.801, 4.329, 8.21], [2.038, 5.723, 3.359], [3.201, 5.463, 6.767], [8.807, 2.186, 6.889], [5.451, 9.097, 3.729], [8.745, 3.662, 8.986], [4.918, 3.16, 9.479], [9.622, 5.057, 1.723], [6.374, 3.066, 7.265], [6.483, 4.89, 0.525], [3.801, 1.546, 4.858], [7.016, 2.509, 0.199], [0.419, 6.874, 3.256], [7.457, 1.162, 6.69], [4.583, 2.52, 6.102], [5.075, 3.517, 1.947], [8.194, 5.967, 1.274], [9.878, 3.525, 6.844], [6.727, 6.188, 8.637], [9.574, 5.815, 5.617], [2.829, 9.583, 3.958], [8.428, 5.968, 3.422], [6.994, 6.992, 3.409], [5.519, 1.382, 5.118], [9.731, 1.393, 0.555], [2.311, 6.984, 6.16], [7.263, 2.595, 4.446], [4.735, 5.156, 0.464], [5.347, 5.095, 3.36], [9.57, 8.44, 8.115], [5.357, 7.0, 4.095]], "N": [[2.189, 6.513, 0.629], [5.28, 2.817, 2.652], [9.012, 0.879, 1.051], [1.318, 10.162, 2.126], [1.62, 3.38, 4.665], [0.587, 1.094, 4.176], [3.1, 5.046, 5.843], [7.46, 8.054, 6.056], [1.58, 2.884, 8.513], [0.802, 9.583, 6.011], [5.178, 7.216, 6.966], [6.989, 0.91, 2.444], [1.298, 1.743, 6.425], [1.883, 4.002, 0.466], [3.269, 6.762, 8.549], [8.771, 9.985, 4.904], [5.549, 8.856, 0.381], [1.996, 4.951, 2.708], [3.724, 7.94, 2.028], [7.298, 0.182, 6.869], [4.955, 0.984, 1.064], [8.228, 8.992, 2.008], [1.989, 1.429, 0.265], [4.851, 4.631, 4.114], [1.716, 0.275, 8.321], [1.649, 2.48, 2.423], [6.316, 0.713, 9.187], [5.852, 8.935, 2.815], [2.392, 9.077, 0.161], [6.597, 8.592, 8.366], [1.116, 5.468, 8.794]]}}, "run_times": ["melt and quenches on learned NEPs in LAMMPS, and an anneal on PET-MAD-S 1.6, 6 runs (122 to 125 atoms): 6,809 to 6,919 s each on 4 vCPUs (AMD EPYC).", "r²SCAN+rVV10 relaxation in VASP, 6 runs (122 to 125 atoms): 471 to 1,646 s each on 16 vCPUs (AMD EPYC, Intel Xeon).", "r²SCAN response to a field in VASP, with no result: 92 s on 16 vCPUs (AMD EPYC).", "r²SCAN+rVV10 elastic constants in VASP, 6 runs (122 to 125 atoms): 484 to 2,453 s each on 16 vCPUs (AMD EPYC, Intel Xeon).", "HSE06 levels in VASP, 4 runs (122 to 125 atoms): 61 to 371 s each on 16 vCPUs (AMD EPYC, Intel Xeon).", "r²SCAN optical spectrum in VASP, 4 runs (122 to 125 atoms): 280 to 539 s each on 16 vCPUs (AMD EPYC, Intel Xeon).", "r²SCAN response to a field in VASP, 3 runs (122 to 125 atoms): 778 to 1,052 s each on 16 vCPUs (AMD EPYC, Intel Xeon).", "r²SCAN response to a field in VASP (again, by damped steps, as the Born charges had missed their sum rule) (122 atoms): 701 s on 16 vCPUs (AMD EPYC).", "r²SCAN+rVV10 force constants in VASP, 3 runs (122 to 125 atoms): 661 to 992 s each on 16 vCPUs (AMD EPYC)."]}